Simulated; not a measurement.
{"formula": "Pb5(PO4)3F", "space_group": "P6_3/m", "property": "elastic stiffness", "method": {"name": "r²SCAN, from the stresses under strains of about 1% with the atoms relaxed, at 0 K", "program": "dft", "known_error": "In our tests of r²SCAN on semiconductors and insulators without moments, the bulk modulus was typically 6% from the measured one (167 crystals), and the shear modulus 4%, mostly too high (57)."}, "notes": ["The constants are the independent ones, in Voigt's notation, with x along a and y in the plane of a and b.", "The first three moduli are a polycrystal's, as Hill's means of Reuss's and Voigt's bounds, and they give the sound speeds and the Debye temperature. The hydrostatic bulk modulus is a single crystal's, in the limit of zero pressure. The minimum conductivity is Cahill's estimate of what vibrations alone would carry in the same solid fully disordered, at high temperature, and isn't the crystal's.", "An elastically stable crystal can still have unstable vibrations.", "The values leave out spin–orbit coupling.", "The remaining notes are on the crystal's structure and ground state.", "The gap in r²SCAN is typically 20 to 30% too narrow, by our tests.", "With spin–orbit coupling a gap in r²SCAN is usually too narrow, so it needn't be nearer the real one than the gap without."], "caution": "The crystal's structure or ground state is in some doubt; see the notes after the results.", "structure": {"cell": {"a": 9.896, "c": 7.41}, "sites": [["Pb", "4f", "1/3", "2/3", 0.0033], ["Pb", "6h", 0.2491, 0.0008, 0.25], ["P", "6h", 0.403, 0.3706, 0.25], ["O", "6h", 0.1444, 0.6603, 0.25], ["O", "6h", 0.5362, 0.121, 0.25], ["O", "12i", 0.0858, 0.3486, 0.5822], ["F", "2a", 0, 0, 0.25]], "relaxed_in": "r²SCAN", "starting_structure": "a calculated one from the Materials Project"}, "values": {"bulk_modulus_GPa": 73.3, "shear_modulus_GPa": 27.9, "young_modulus_GPa": 74.4, "poisson_ratio": 0.33, "elastically_stable": true, "elastic_constants_GPa": {"C11": 115, "C12": 52.1, "C13": 52.1, "C33": 118, "C44": 23.2}, "density_g_per_cm3": 7.08, "hydrostatic_bulk_modulus_GPa": 73.3, "bulk_modulus_bounds_GPa": [73.3, 73.3], "shear_modulus_bounds_GPa": [27.6, 28.3], "universal_anisotropy_index": 0.12, "bulk_over_shear_modulus": 2.62, "young_moduli_along_x_y_z_GPa": [82.4, 82.4, 85.2], "linear_compressibilities_along_x_y_z_per_TPa": [4.62, 4.62, 4.41], "longitudinal_sound_speed_km_per_s": 3.95, "transverse_sound_speed_km_per_s": 1.99, "mean_sound_speed_km_per_s": 2.23, "debye_temperature_K": 269, "minimum_lattice_thermal_conductivity_W_per_m_K": 0.73}, "ground_state": {"method": "r²SCAN", "program": "dft", "energy_above_hull_meV_per_atom": 0, "magnetic_order": "none"}, "notes_on_the_results": {"notes": ["The remaining notes are on the crystal's structure and ground state.", "The ground state's band edges weren't searched for again with spin–orbit coupling, so its gap with that may be too wide."]}, "run_times": {"this_property": ["r²SCAN relaxation in a fixed cell for the elastic constants, 5 runs (42 atoms, 36 k-points): from 12 s (1 step) to 84 s (7 steps) on 16 vCPUs (AMD EPYC), summing to 3.9 min."]}}